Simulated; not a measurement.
{"formula": "Sc6Ni5Zn", "space_group": "Cmmm", "property": "plasma frequency and Fermi velocity", "method": {"name": "r²SCAN", "program": "The DFT code and BoltzTraP2 26.3.1", "known_error": "In our tests on 28 metals, its plasma frequencies missed the measured ones by 13% in the median and were mostly too high, most of all in the magnets Fe and FeSn, at 1.7 and 2.6 times the measured."}, "notes": ["BoltzTraP2 interpolated the bands from 9255 irreducible k-points. The sums over the Fermi surface are at 300 K, without spin–orbit coupling. The plasma frequency is Drude's, unscreened. All electrons are taken to have one mean free path λ, which isn't calculated. Correlations that make electrons heavier are left out."], "structure": {"cell": {"a": 4.489, "b": 13.47, "c": 6.363}, "sites": [["Sc", "4k", 0, 0, 0.2419], ["Sc", "8n", 0, 0.3302, 0.2466], ["Ni", "2b", 0.5, 0, 0], ["Ni", "4i", 0, 0.1667, 0], ["Ni", "4j", 0, 0.1658, 0.5], ["Zn", "2c", 0.5, 0, 0.5]], "relaxed_in": "r²SCAN", "starting_structure": "a calculated one from the Alexandria database"}, "values": {"plasma_frequency_eV": 5.25, "rms_fermi_velocity_1e5_m_per_s": 5.05, "resistivity_times_mean_free_path_1e-16_ohm_m2": 9.34, "lowest_plasma_frequency_eV": 5.07, "highest_plasma_frequency_eV": 5.39, "resistivity_times_mean_free_path_along_best_axis_1e-16_ohm_m2": 8.9, "resistivity_times_mean_free_path_along_worst_axis_1e-16_ohm_m2": 9.92}, "ground_state": {"method": "r²SCAN", "program": "dft", "energy_above_hull_meV_per_atom": 12, "magnetic_order": "none"}, "notes_on_the_results": {"notes": ["The plasma frequency is 5.39 eV along c, 5.27 along a and 5.07 along b, with a root mean square of 5.25. On their own k-mesh, these sums have 0.66 states per eV and atom at the Fermi level.", "The resistivity times λ is 8.90 × 10⁻¹⁶ Ω m² along c, 9.26 along a and 9.92 along b, with a harmonic mean of 9.34."]}, "run_times": {"this_property": ["r²SCAN single point with band energies, 23 runs (12 atoms, 216 k-points): from 11 s (bands at 83 k-points) to 39 s (bands at 845 k-points) on 16 vCPUs (AMD EPYC), summing to 10 min.", "BoltzTraP2, band interpolation and Boltzmann transport, 4 runs (12 atoms, 8 bands): from 4 s (83 irreducible k-points) to 10 s (1,222 irreducible k-points) on 4 vCPUs (AMD EPYC), summing to 23 s.", "BoltzTraP2, band interpolation and Boltzmann transport, 2 runs (12 atoms, 8 bands): 49 s (3,381 irreducible k-points) and 5.7 min (9,255 irreducible k-points) on 32 vCPUs (AMD EPYC).", "Together these used 6.2 vCPU-hours."]}}